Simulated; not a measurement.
{"material": "amorphous C₈₁H₁₉ at 2.819 g/cm³", "family": "covalent amorphous films", "design": {"base": "C", "second": "H", "second_percent": 19, "third": null, "third_percent": 0, "fourth": null, "fourth_percent": 0, "packing": 92}, "nominal_atomic_percent": {"C": 81.0, "H": 19.0}, "method": "One cell of this glass, which learned potentials quenched from the melt and DFT then relaxed. One cell's values scatter about the glass's. Springs hindered gas molecules from forming while it was hot, and where there is Si they also hinder any O from bonding to C or H. The density is an input. So fast a quench leaves far more dangling bonds than a real film has, and the composition may really crystallise or unmix. VASP then calculated the cells in r²SCAN+rVV10 at one k-point, without spin. A cell counts as relaxed if no force is over 0.15 eV/Å. A learned potential proposes how the ions follow a strain or a field, and directions in which it slides are pinned. That can leave one cell's modulus a fifth too high. The moduli are Voigt's averages, an upper bound. Neighbours are counted within 0.4 Å of the sum of their covalent radii but not across four-membered rings, and their means are over the atoms other than hydrogen. The mean bond length averages each kind of bond's median, and leaves out bonds to hydrogen. The formation energy is from the elements' crystals and molecules, whose runs had their own cutoff and k-meshes, with no correction. The electrons' responses are plain r²SCAN's. The spectrum is of independent electrons on a finer mesh, with the empty bands raised by HSE06's shift. The index is at 633 nm, from ε∞ in a finite field, with that spectrum's dispersion. A defect's absorption can pull a cell's index below √ε∞.", "check_against_measurements": {"summary": "Against measurements on deposited films, at their measured densities, this method's mean error, and its root-mean-square error in a change, were: Young's modulus 15% high and 31% (9 cases, and 4 with no value); index 31% high and 76% (10 cases, and 7 with no value); dielectric constant κ 4% low and 23% (13 cases, and 1 with no value). Over amorphous materials of all sorts, they were 1% high and 2% for 50 bond lengths, and 1% high and 13% for 53 coordination numbers. The index did no better than predicting no change. No formation energy or thermal conductivity was compared.", "properties": {"Young's modulus": {"bar": "missed, with an error in a change of 31%, against a bar of 22% and 143% for predicting no change", "least_change_taken_as_resolved": "37%"}, "dielectric constant κ": {"bar": "missed, with an error in a change of 23%, against a bar of 15% and 40% for predicting no change", "least_change_taken_as_resolved": "27%"}, "mean bond length": {"bar": "missed, with an error in a change of 2.7% among films, against a bar of 2% and 22% for predicting no change", "least_change_taken_as_resolved": "4%"}, "mean coordination number": {"bar": "missed, with an error in a change of 13% (15% among films), against a bar of 10% and 69% for predicting no change", "least_change_taken_as_resolved": "17%"}}, "failed": {"refractive index": "an error in a change of 76%, against a bar of 3.5% and 18% for predicting no change"}}, "atoms_in_the_cell": {"C": 93, "H": 22}, "density_g_per_cm3": 2.819, "youngs_modulus_gpa": 519.036, "mean_coordination": 3.505, "mean_bond_length_angstrom": 1.476, "formation_energy_ev_per_atom": 0.442, "pressure_gpa": 29.948, "bulk_modulus_gpa": 335.726, "shear_modulus_gpa": 208.896, "hse06_gap_between_levels_at_gamma_ev": 0.469, "failures": ["It gave no response to a field. Its gap in r²SCAN is under 0.25 eV, which is too narrow for a finite field."], "structure_from_the_learned_potential": {"cubic_cell_side_angstrom": 8.755, "positions_angstrom": {"C": [[2.995, 7.43, 4.793], [1.119, 1.993, 4.585], [7.178, 0.306, 4.244], [2.446, 2.832, 0.194], [5.401, 6.258, 7.811], [5.138, 0.441, 2.007], [1.387, 4.564, 7.882], [4.633, 2.544, 1.041], [6.758, 3.933, 0.35], [4.31, 5.619, 5.74], [6.455, 1.624, 4.362], [1.661, 0.697, 4.523], [2.569, 3.696, 7.726], [0.384, 6.32, 1.999], [7.738, 8.646, 5.551], [7.953, 0.443, 1.912], [5.576, 3.77, 3.586], [8.143, 4.276, 0.528], [8.425, 6.591, 3.356], [7.262, 3.007, 6.871], [6.318, 6.042, 4.48], [2.704, 1.946, 2.312], [5.93, 3.905, 5.113], [4.671, 7.037, 2.678], [0.586, 7.256, 4.344], [7.707, 5.567, 4.128], [2.587, 1.407, 6.969], [5.545, 6.039, 0.527], [5.275, 8.378, 0.873], [8.395, 1.661, 1.242], [6.384, 3.984, 7.647], [0.86, 8.578, 3.685], [0.202, 3.893, 8.298], [5.779, 5.273, 5.62], [4.977, 2.308, 8.471], [5.798, 1.302, 8.014], [7.585, 0.574, 6.706], [3.89, 4.366, 7.838], [5.644, 1.642, 5.685], [6.373, 5.387, 7.026], [5.754, 2.363, 3.245], [2.725, 7.151, 8.485], [4.893, 0.439, 5.51], [5.173, 7.086, 1.299], [8.35, 0.387, 7.859], [1.593, 7.926, 0.194], [1.954, 4.536, 3.077], [5.606, 8.696, 8.329], [4.273, 4.6, 3.545], [1.608, 8.402, 2.454], [0.507, 8.092, 7.918], [7.387, 3.539, 5.375], [1.366, 2.98, 5.495], [3.284, 4.398, 2.356], [5.333, 1.84, 2.068], [3.5, 4.653, 4.88], [8.728, 2.651, 2.177], [0.952, 5.182, 6.619], [7.593, 2.49, 4.425], [8.349, 1.602, 8.622], [4.978, 3.001, 5.919], [8.703, 2.068, 3.602], [4.955, 7.98, 6.101], [2.218, 0.491, 0.474], [0.679, 7.46, 6.712], [2.25, 0.768, 1.846], [2.508, 1.477, 8.403], [4.196, 0.486, 4.23], [6.584, 1.617, 6.813], [3.599, 3.22, 5.427], [5.482, 7.677, 7.385], [1.856, 6.544, 4.851], [8.696, 7.684, 5.587], [1.689, 6.46, 6.413], [4.028, 5.678, 7.2], [4.749, 8.468, 3.085], [2.852, 6.544, 7.335], [8.515, 2.708, 7.619], [5.997, 4.824, 2.535], [0.879, 4.962, 2.221], [3.289, 3.027, 1.472], [2.516, 2.82, 6.424], [0.959, 4.382, 5.311], [5.287, 5.839, 3.338], [8.29, 4.591, 4.852], [4.982, 3.414, 7.456], [2.867, 0.04, 4.577], [1.259, 7.444, 1.594], [0.039, 4.019, 1.799], [2.075, 5.095, 4.481], [4.132, 7.021, 5.413], [6.0, 4.856, 1.179], [8.351, 0.576, 3.33]], "H": [[3.486, 7.06, 0.468], [7.655, 7.293, 3.074], [3.432, 2.599, 4.572], [3.589, 6.837, 2.617], [1.796, 0.779, 6.583], [3.5, 0.88, 6.677], [1.692, 3.507, 3.279], [8.681, 5.456, 6.775], [3.408, 5.21, 1.648], [6.683, 2.931, 0.732], [4.023, 4.56, 0.136], [0.459, 2.361, 6.858], [8.247, 8.296, 1.413], [8.344, 6.229, 1.246], [6.53, 8.322, 3.798], [4.197, 1.496, 3.886], [7.332, 5.883, 7.05], [1.583, 5.32, 8.63], [6.385, 7.076, 4.749], [6.889, 0.436, 1.853], [2.69, 2.138, 3.347], [1.432, 2.93, 0.565]]}}, "structure_relaxed_by_dft": {"cubic_cell_side_angstrom": 8.755, "positions_angstrom": {"C": [[3.005, 7.413, 4.772], [1.165, 2.005, 4.56], [7.17, 0.307, 4.23], [2.446, 2.844, 0.204], [5.399, 6.249, 7.804], [5.114, 0.432, 1.999], [1.399, 4.574, 7.905], [4.611, 2.553, 1.031], [6.749, 3.906, 0.349], [4.312, 5.615, 5.744], [6.462, 1.631, 4.337], [1.695, 0.687, 4.522], [2.57, 3.695, 7.728], [0.373, 6.344, 2.001], [7.712, 8.637, 5.545], [7.945, 0.468, 1.916], [5.573, 3.752, 3.588], [8.134, 4.28, 0.527], [8.432, 6.589, 3.353], [7.262, 3.008, 6.872], [6.333, 6.023, 4.477], [2.732, 1.967, 2.311], [5.932, 3.901, 5.113], [4.657, 7.024, 2.675], [0.58, 7.255, 4.345], [7.725, 5.557, 4.133], [2.602, 1.392, 6.978], [5.545, 6.034, 0.53], [5.265, 8.371, 0.864], [8.41, 1.679, 1.248], [6.373, 3.974, 7.646], [0.861, 8.568, 3.698], [0.203, 3.906, 8.299], [5.783, 5.273, 5.617], [4.951, 2.284, 8.461], [5.823, 1.301, 8.021], [7.601, 0.593, 6.69], [3.888, 4.365, 7.839], [5.653, 1.649, 5.69], [6.373, 5.384, 7.031], [5.727, 2.343, 3.245], [2.703, 7.138, 8.49], [4.935, 0.439, 5.513], [5.153, 7.073, 1.298], [8.36, 0.405, 7.853], [1.592, 7.937, 0.196], [1.954, 4.555, 3.072], [5.622, 8.695, 8.326], [4.277, 4.608, 3.541], [1.587, 8.426, 2.458], [0.504, 8.097, 7.921], [7.388, 3.539, 5.388], [1.387, 2.971, 5.49], [3.282, 4.426, 2.347], [5.287, 1.83, 2.079], [3.499, 4.653, 4.888], [8.704, 2.672, 2.193], [0.944, 5.175, 6.638], [7.611, 2.486, 4.442], [8.359, 1.622, 8.621], [4.98, 2.997, 5.918], [8.73, 2.066, 3.619], [4.997, 7.961, 6.083], [2.211, 0.503, 0.485], [0.658, 7.451, 6.719], [2.234, 0.798, 1.855], [2.565, 1.477, 8.414], [4.201, 0.484, 4.263], [6.599, 1.631, 6.81], [3.603, 3.225, 5.431], [5.482, 7.673, 7.378], [1.855, 6.534, 4.862], [8.665, 7.669, 5.586], [1.679, 6.458, 6.414], [4.032, 5.681, 7.204], [4.713, 8.459, 3.088], [2.848, 6.548, 7.333], [8.522, 2.733, 7.61], [5.958, 4.799, 2.533], [0.884, 4.982, 2.202], [3.289, 3.069, 1.455], [2.528, 2.814, 6.437], [0.968, 4.377, 5.324], [5.277, 5.833, 3.337], [8.298, 4.594, 4.872], [4.974, 3.403, 7.45], [2.877, 0.034, 4.589], [1.242, 7.469, 1.595], [0.033, 4.044, 1.792], [2.074, 5.083, 4.486], [4.155, 7.015, 5.379], [5.98, 4.834, 1.169], [8.361, 0.582, 3.342]], "H": [[3.455, 7.018, 0.482], [7.656, 7.29, 3.087], [3.434, 2.609, 4.572], [3.574, 6.819, 2.607], [1.781, 0.783, 6.615], [3.491, 0.831, 6.669], [1.706, 3.514, 3.256], [8.67, 5.436, 6.79], [3.399, 5.259, 1.656], [6.654, 2.898, 0.711], [4.019, 4.563, 0.136], [0.471, 2.377, 6.858], [8.146, 8.3, 1.396], [8.342, 6.255, 1.235], [6.549, 8.311, 3.776], [4.189, 1.482, 3.908], [7.336, 5.879, 7.063], [1.595, 5.332, 8.657], [6.408, 7.064, 4.726], [6.881, 0.552, 1.886], [2.79, 2.146, 3.351], [1.428, 2.894, 0.568]]}}, "run_times": ["melt and quenches on learned NEPs in LAMMPS, and an anneal on PET-MAD-S 1.6, 6 runs (115 to 116 atoms): 7,955 to 9,206 s each on 4 vCPUs (AMD EPYC).", "r²SCAN+rVV10 relaxation in VASP, 6 runs (115 to 116 atoms): 305 to 1,058 s each on 16 vCPUs (AMD EPYC, Intel Xeon).", "a step, with no result, 4 runs: 44 to 72 s each on 16 vCPUs (AMD EPYC, Intel Xeon).", "r²SCAN+rVV10 elastic constants in VASP, 6 runs (115 to 116 atoms): 453 to 1,225 s each on 16 vCPUs (AMD EPYC, Intel Xeon).", "HSE06 levels in VASP, 4 runs (115 to 116 atoms): 72 to 465 s each on 16 vCPUs (AMD EPYC).", "r²SCAN optical spectrum in VASP, 4 runs (115 to 116 atoms): 251 to 660 s each on 16 vCPUs (AMD EPYC, Intel Xeon)."]}